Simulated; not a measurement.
{"formula": "TiTeSe", "space_group": "P2_1/m", "property": "Bader charges", "method": {"name": "r²SCAN+rVV10, with Bader's analysis of the density", "program": "our DFT code", "known_error": "In our tests on over 100 crystals, our DFT code's and VASP's mean charges of an element differed by 0.01 e in the median, and by about 0.3 e at most, in perchlorates, where our DFT code's match a calculation with all the electrons."}, "notes": ["A Bader charge is not an oxidation state: in a salt it's usually smaller, and in an alloy it also counts how the atoms share the space.", "Our own script averages the atoms' charges, and gives any maximum of the density on a bond between two like atoms of a non-metal or metalloid to those atoms.", "Electrons between the atoms, as in an electride, count as an atom's unless the density has a maximum there.", "The values leave out spin–orbit coupling."], "values": {"mean_charges_e": {"Ti": 1.59, "Te": -0.68, "Se": -0.91}, "mean_basin_volumes_Å3": {"Ti": 10.2, "Te": 35.1, "Se": 30.1}}, "structure": {"cell": {"a": 6.356, "b": 3.648, "c": 6.516, "beta": 92.14}, "sites": [["Ti", "2e", 0.2357, 0.25, 0.0055], ["Te", "2e", 0.5921, 0.25, 0.2635], ["Se", "2e", 0.9071, 0.25, 0.7685]], "relaxed_in": "r²SCAN+rVV10", "starting_structure": "a calculated one from the Open Quantum Materials Database"}, "ground_state": {"method": "r²SCAN+rVV10", "program": "our DFT code", "energy_above_hull_meV_per_atom": 12, "magnetic_order": "none"}, "notes_on_the_results": {"notes": ["The remaining notes are on the crystal's structure and ground state.", "The crystal lies 12 meV per atom above another structure of this formula, one from the Materials Project in space group P3m1."]}, "run_times": {"this_property": ["Our DFT code, r²SCAN+rVV10 single point with Bader charges (6 atoms, 576 k-points): 8 s on 16 vCPUs (AMD EPYC)."]}}